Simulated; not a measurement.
{"formula": "Lu2Hf2O7", "space_group": "C2/m", "property": "electric field gradients and quadrupole couplings", "method": {"name": "r²SCAN", "program": "dft", "known_error": "In our tests on 74 crystals, 83 quadrupole couplings of various elements lay typically 10% from the measured ones, and within 25% four times in five, though small ones can be far off."}, "notes": ["The gradients are for atoms at rest. Vzz is the tensor's principal value of largest size. A coupling is the size of eQVzz/h, for the isotope's tabulated quadrupole moment Q (Stone, IAEA, INDC(NDS)-0833, 2021). A site's number counts its element's sites in the structure's order.", "Spin–orbit coupling is left out, which can move the gradients at and beside Lu and Hf. In our tests it moved some heavy elements' by next to nothing, and Bi's in Bi₂Se₃ by over half.", "The remaining notes are on the crystal's structure and ground state.", "The gap in r²SCAN is typically 20 to 30% too narrow, by our tests.", "With spin–orbit coupling a gap in r²SCAN is usually too narrow, so it needn't be nearer the real one than the gap without."], "caution": "The crystal's structure or ground state is in some doubt; see the notes after the results.", "structure": {"cell": {"a": 6.805, "b": 9.298, "c": 5.509, "beta": 100.06}, "sites": [["Lu", "4g", 0, 0.31, 0], ["Hf", "4i", 0.2572, 0, 0.3985], ["O", "2c", 0, 0, 0.5], ["O", "4i", 0.4415, 0, 0.733], ["O", "8j", 0.2315, 0.1759, 0.1989]], "relaxed_in": "r²SCAN", "starting_structure": "a calculated one from the Alexandria database"}, "values": {"sites": {"Lu": {"Vzz_1e21_V_per_m2": -16.7, "asymmetry": 0.36, "isotope": "175Lu", "quadrupole_coupling_size_MHz": 1413, "highest_NQR_line_MHz": 299}, "Hf": {"Vzz_1e21_V_per_m2": -12.5, "asymmetry": 0.4, "isotope": "177Hf", "quadrupole_coupling_size_MHz": 1018, "highest_NQR_line_MHz": 214}, "O1": {"Vzz_1e21_V_per_m2": -1.29, "asymmetry": 0.65, "Vzz_axis": "towards a neighbouring Hf", "isotope": "17O", "quadrupole_coupling_size_MHz": 0.798, "highest_NQR_line_MHz": 0.224}, "O2": {"Vzz_1e21_V_per_m2": -1.07, "asymmetry": 0.72, "Vzz_axis": "along a", "isotope": "17O", "quadrupole_coupling_size_MHz": 0.663, "highest_NQR_line_MHz": 0.184}, "O3": {"Vzz_1e21_V_per_m2": 1.18, "asymmetry": 0.55, "Vzz_axis": "at 74° to its shortest bond (to Hf)", "isotope": "17O", "quadrupole_coupling_size_MHz": 0.73, "highest_NQR_line_MHz": 0.208}}}, "ground_state": {"method": "r²SCAN", "program": "dft", "energy_above_hull_meV_per_atom": 129, "magnetic_order": "none"}, "notes_on_the_results": {"notes": ["By Löwdin's projections, O1's p orbital along the axis of Vzz holds 1.64 electrons, and the two across it 1.67 each on average; O2's p orbital along the axis of Vzz holds 1.69 electrons, and the two across it 1.67 each on average; O3's p orbital along the axis of Vzz holds 1.67 electrons, and the two across it 1.66 each on average. These counts move charge from anions to cations, so they compare only between sites with like neighbours, and to about 0.03 electron. In our tests an imbalance of under 0.2 electron followed the gradient poorly.", "The remaining notes are on the crystal's structure and ground state.", "Another structure of this formula, one built by analogy in space group Fd-3m, lies 42 meV per atom below the crystal."]}, "run_times": {"this_property": ["r²SCAN single point with electric field gradients (11 atoms, 240 k-points): 22 s on 4 vCPUs (AMD EPYC).", "r²SCAN single point (11 atoms, 240 k-points): 28 s on 4 vCPUs (AMD EPYC).", "Together these used 3.3 vCPU-minutes."]}}